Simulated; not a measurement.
{"formula": "LaIr2GeP", "space_group": "P4/nmm", "property": "band gap", "method": {"name": "HSE06, without phonons or spin–orbit coupling, but for the values that name the coupling", "program": "dft", "known_error": "In our tests HSE06 closed several narrow gaps, of up to 0.3 eV, and an optical one of 0.75 eV. A zero can also be false where the real crystal has a lower symmetry."}, "values": {"band_gap_eV": 0.0, "band_gap_with_spin_orbit_eV": 0.0}, "structure": {"origin_choice": 2, "cell": {"a": 4.175, "c": 10.124}, "sites": [["La", "2c", 0.25, 0.25, 0.2509], ["Ir", "2a", 0.75, 0.25, 0], ["Ir", "2c", 0.25, 0.25, 0.639], ["Ge", "2b", 0.75, 0.25, 0.5], ["P", "2c", 0.25, 0.25, 0.8677]], "relaxed_in": "r²SCAN", "starting_structure": "a calculated one from the Open Quantum Materials Database"}, "ground_state": {"method": "r²SCAN", "program": "dft", "energy_above_hull_meV_per_atom": 35, "band_gap_eV": 0.0, "band_gap_with_spin_orbit_eV": 0.0, "magnetic_order": "none"}, "notes_on_the_results": {"notes": ["When HSE06 is made self-consistent with spin–orbit coupling, there is still no gap."]}, "run_times": {"this_property": ["HSE06 single point with band energies (10 atoms, 147 k-points, bands at 11 k-points): 25 s on 16 vCPUs (AMD EPYC).", "r²SCAN+SOC single point with band energies (10 atoms, 144 k-points, with a search for the band edges over many further k-points): 18 s on 16 vCPUs (AMD EPYC).", "HSE06+SOC single point with band energies (10 atoms, 147 k-points, bands at 3 k-points): 2.4 min on 32 vCPUs (AMD EPYC).", "Together these used 88 vCPU-minutes."]}}